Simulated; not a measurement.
{"formula": "Zn3BeO4", "space_group": "I-42m", "property": "electric field gradients and quadrupole couplings", "method": {"name": "r²SCAN", "program": "dft", "known_error": "In our tests on 74 crystals, 83 quadrupole couplings of various elements lay typically 10% from the measured ones, and within 25% four times in five, though small ones can be far off."}, "notes": ["The gradients are for atoms at rest. Vzz is the tensor's principal value of largest size. A coupling is the size of eQVzz/h, for the isotope's tabulated quadrupole moment Q (Stone, IAEA, INDC(NDS)-0833, 2021). A site's number counts its element's sites in the structure's order.", "The remaining notes are on the crystal's structure and ground state.", "The gap of an oxide of Zn, Cd, In or tetravalent Sn in r²SCAN is often half the real one."], "caution": "Some of these results are doubtful; see the notes after them.", "structure": {"cell": {"a": 4.375, "c": 8.617}, "sites": [["Zn", "2a", 0, 0, 0], ["Zn", "4d", 0, 0.5, 0.25], ["Be", "2b", 0, 0, 0.5], ["O", "8i", 0.2196, 0.2196, 0.3884]], "relaxed_in": "r²SCAN", "starting_structure": "a calculated one from the Materials Project"}, "values": {"sites": {"Zn1": {"Vzz_1e21_V_per_m2": 5.39, "asymmetry": 0.0, "Vzz_axis": "along c", "isotope": "67Zn", "quadrupole_coupling_size_MHz": 15.9, "highest_NQR_line_MHz": 4.77}, "Zn2": {"Vzz_1e21_V_per_m2": -1.87, "asymmetry": 0.0, "Vzz_axis": "along c", "isotope": "67Zn", "quadrupole_coupling_size_MHz": 5.52, "highest_NQR_line_MHz": 1.66}, "Be": {"Vzz_1e21_V_per_m2": 0.009, "asymmetry": 0.0, "isotope": "9Be", "quadrupole_coupling_size_MHz": 0.011, "highest_NQR_line_MHz": 0.006}, "O": {"Vzz_1e21_V_per_m2": -0.55, "asymmetry": 0.9, "isotope": "17O", "quadrupole_coupling_size_MHz": 0.339, "highest_NQR_line_MHz": 0.091}}}, "ground_state": {"method": "r²SCAN", "program": "dft", "energy_above_hull_meV_per_atom": 39, "magnetic_order": "none"}, "notes_on_the_results": {"notes": ["Where the asymmetry is near 1, Vzz's sign and axis say little.", "The remaining notes are on the crystal's structure and ground state.", "Another structure of this formula, one from Alexandria in space group Pmn2_1, lies 16 meV per atom below the crystal."]}, "run_times": {"this_property": ["r²SCAN single point with electric field gradients (8 atoms, 432 k-points): 6 s on 4 vCPUs (AMD EPYC)."]}}